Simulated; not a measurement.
{"material": "amorphous Ga₀.₈Al₀.₂O₀.₉₁N₀.₃₉ on 4H-SiC", "family": "amorphous insulators on GaN and silicon carbide", "design": {"channel": "4H-SiC", "host": "Ga", "guest": "Al", "share": 0.2, "nitrogen": 0.3}, "what": "one periodic stack of amorphous Ga₀.₈Al₀.₂O₀.₉₁N₀.₃₉ and 4H-SiC(0001), with two interfaces", "formula": "Al11Ga44C120H24N25O57Si120", "method": "Quenched from the melt with the learned potential PET-MAD, and partly relaxed in r²SCAN with the channel's inner planes held. The barriers use this stack's line-up, HSE06 edges for the channel, and dielectric-dependent PBE0 edges for the vibrating glass. The channel is two mirrored halves, whose backs are capped with hydrogen and face each other across a gap.", "check_against_measurements": {"summary": "Barriers for holes were compared with 18 photoemission values from three groups, mostly of simple oxides on GaN. A change of insulator within one group's values was 0.63 eV off, against 1.03 eV for predicting no change, but among the metal oxides alone it was hardly better than predicting no change. Barriers for electrons failed the same check (1.6 eV off, no better than no change), and oxynitrides, the interface's own dipole and the other properties are unchecked.", "properties": {"barrier for holes": {"bar": "missed, with an error in a change of 0.63 eV, where 0.5 was allowed and predicting no change gives 1.03", "least_change_taken_as_resolved": "0.65 eV"}}, "failed": {"barrier for electrons": "an error in a change of 1.63 eV, against a bar of 0.50 and 1.60 for predicting no change"}}, "known_limit": "Against 12 measured cases on GaN and SiC, ten of this method's conduction edges were within about 0.8 eV, as often high as low. MgO's was about 3 eV too low, and that of an oxide of Al and Ti 1.5 eV too high. So a change in the barrier for electrons between insulators was no better than predicting none.", "caveats": ["By our own rule, a cell is partly crystallised if its cations' strongest Bragg peak is over half a perfect crystal's. Glassy ones have 0.15 to 0.4 of it, and some lie between.", "The hybrid's gaps of these glasses can miss those of real films by about 2 eV either way. Silica's is 9.9 eV against a measured 8.9 (Afanas'ev and Stesmans, 2000), and MgO's barriers on GaN are 2.3 eV for holes and 0.1 for electrons, against a measured 1.2 and 2.8 (Supardan and colleagues, 2019)."], "quench_ps": 13.8, "partly_crystallised": false, "strongest_bragg_peak_of_the_cations": 0.273, "barriers_ev": {"electrons": -0.501, "holes": 1.274}, "r2scan_gap_at_one_k_point_ev": 0.883, "largest_force_left_ev_angstrom": 0.097, "structure_from_learned_potential": {"lattice_angstrom": [[9.228, 5.328, 0.0], [-9.228, 5.328, 0.0], [0.0, 0.0, 46.444]], "sites_fractional": [["Si", 0.0035, 0.5039, 0.5902], ["Si", 0.1708, 0.8403, 0.5914], ["Si", 0.0081, 0.0123, 0.592], ["Si", 0.1739, 0.343, 0.5899], ["Si", 0.3323, 0.6726, 0.5923], ["Si", 0.3424, 0.1742, 0.59], ["Si", 0.5036, 0.5046, 0.5882], ["Si", 0.6673, 0.842, 0.5928], ["Si", 0.4988, 0.0063, 0.5901], ["Si", 0.6703, 0.336, 0.5891], ["Si", 0.8343, 0.667, 0.5906], ["Si", 0.8359, 0.1737, 0.5882], ["C", 0.1687, 0.6725, 0.5766], ["C", 0.334, 0.0045, 0.5757], ["C", 0.1747, 0.1748, 0.5764], ["C", 0.338, 0.5087, 0.5761], ["C", 0.501, 0.8385, 0.5779], ["C", 0.5057, 0.3391, 0.5751], ["C", 0.671, 0.6754, 0.5772], ["C", 0.8357, 0.0034, 0.5771], ["C", 0.6664, 0.1693, 0.5752], ["C", 0.836, 0.5033, 0.5762], ["C", 0.0014, 0.8381, 0.5783], ["C", 0.0047, 0.3384, 0.5755], ["Si", 0.1673, 0.6678, 0.5365], ["Si", 0.3332, 0.0004, 0.5359], ["Si", 0.1676, 0.1675, 0.5362], ["Si", 0.3336, 0.5016, 0.5361], ["Si", 0.5001, 0.8339, 0.5368], ["Si", 0.5006, 0.3338, 0.5354], ["Si", 0.6677, 0.669, 0.5364], ["Si", 0.8338, 0.9998, 0.5365], ["Si", 0.6661, 0.1668, 0.5355], ["Si", 0.8338, 0.5005, 0.5359], ["Si", 0.0002, 0.8345, 0.5369], ["Si", 0.0011, 0.3344, 0.5358], ["C", 0.1667, 0.5, 0.5224], ["C", 0.3333, 0.8333, 0.5224], ["C", 0.1667, 1.0, 0.5224], ["C", 0.3333, 0.3333, 0.5224], ["C", 0.5, 0.6667, 0.5224], ["C", 0.5, 0.1667, 0.5224], ["C", 0.6667, 0.5, 0.5224], ["C", 0.8333, 0.8333, 0.5224], ["C", 0.6667, 1.0, 0.5224], ["C", 0.8333, 0.3333, 0.5224], ["C", 0.0, 0.6667, 0.5224], ["C", 0.0, 0.1667, 0.5224], ["Si", 0.1667, 0.5, 0.4816], ["Si", 0.3333, 0.8333, 0.4816], ["Si", 0.1667, 1.0, 0.4816], ["Si", 0.3333, 0.3333, 0.4816], ["Si", 0.5, 0.6667, 0.4816], ["Si", 0.5, 0.1667, 0.4816], ["Si", 0.6667, 0.5, 0.4816], ["Si", 0.8333, 0.8333, 0.4816], ["Si", 0.6667, 1.0, 0.4816], ["Si", 0.8333, 0.3333, 0.4816], ["Si", 0.0, 0.6667, 0.4816], ["Si", 0.0, 0.1667, 0.4816], ["C", 0.1667, 0.6667, 0.468], ["C", 0.3333, 0.0, 0.468], ["C", 0.1667, 0.1667, 0.468], ["C", 0.3333, 0.5, 0.468], ["C", 0.5, 0.8333, 0.468], ["C", 0.5, 0.3333, 0.468], ["C", 0.6667, 0.6667, 0.468], ["C", 0.8333, 0.0, 0.468], ["C", 0.6667, 0.1667, 0.468], ["C", 0.8333, 0.5, 0.468], ["C", 0.0, 0.8333, 0.468], ["C", 0.0, 0.3333, 0.468], ["Si", 0.1667, 0.6667, 0.4274], ["Si", 0.3333, 0.0, 0.4274], ["Si", 0.1667, 0.1667, 0.4274], ["Si", 0.3333, 0.5, 0.4274], ["Si", 0.5, 0.8333, 0.4274], ["Si", 0.5, 0.3333, 0.4274], ["Si", 0.6667, 0.6667, 0.4274], ["Si", 0.8333, 0.0, 0.4274], ["Si", 0.6667, 0.1667, 0.4274], ["Si", 0.8333, 0.5, 0.4274], ["Si", 0.0, 0.8333, 0.4274], ["Si", 0.0, 0.3333, 0.4274], ["C", 1.0, 0.5, 0.414], ["C", 0.1667, 0.8333, 0.414], ["C", 0.0, 0.0, 0.414], ["C", 0.1667, 0.3333, 0.414], ["C", 0.3333, 0.6667, 0.414], ["C", 0.3333, 0.1667, 0.414], ["C", 0.5, 0.5, 0.414], ["C", 0.6667, 0.8333, 0.414], ["C", 0.5, 1.0, 0.414], ["C", 0.6667, 0.3333, 0.414], ["C", 0.8333, 0.6667, 0.414], ["C", 0.8333, 0.1667, 0.414], ["Si", 1.0, 0.5, 0.3732], ["Si", 0.1667, 0.8333, 0.3732], ["Si", 0.0, 0.0, 0.3732], ["Si", 0.1667, 0.3333, 0.3732], ["Si", 0.3333, 0.6667, 0.3732], ["Si", 0.3333, 0.1667, 0.3732], ["Si", 0.5, 0.5, 0.3732], ["Si", 0.6667, 0.8333, 0.3732], ["Si", 0.5, 1.0, 0.3732], ["Si", 0.6667, 0.3333, 0.3732], ["Si", 0.8333, 0.6667, 0.3732], ["Si", 0.8333, 0.1667, 0.3732], ["C", 0.1667, 0.6667, 0.3596], ["C", 0.3333, 0.0, 0.3596], ["C", 0.1667, 0.1667, 0.3596], ["C", 0.3333, 0.5, 0.3596], ["C", 0.5, 0.8333, 0.3596], ["C", 0.5, 0.3333, 0.3596], ["C", 0.6667, 0.6667, 0.3596], ["C", 0.8333, 0.0, 0.3596], ["C", 0.6667, 0.1667, 0.3596], ["C", 0.8333, 0.5, 0.3596], ["C", 0.0, 0.8333, 0.3596], ["C", 0.0, 0.3333, 0.3596], ["H", 0.1667, 0.6667, 0.3366], ["H", 0.3333, 0.0, 0.3366], ["H", 0.1667, 0.1667, 0.3366], ["H", 0.3333, 0.5, 0.3366], ["H", 0.5, 0.8333, 0.3366], ["H", 0.5, 0.3333, 0.3366], ["H", 0.6667, 0.6667, 0.3366], ["H", 0.8333, 0.0, 0.3366], ["H", 0.6667, 0.1667, 0.3366], ["H", 0.8333, 0.5, 0.3366], ["H", 0.0, 0.8333, 0.3366], ["H", 0.0, 0.3333, 0.3366], ["Si", 0.998, 0.4984, 0.9967], ["Si", 0.1645, 0.8303, 0.0001], ["Si", 0.0028, 0.0014, 0.9984], ["Si", 0.1671, 0.3353, 0.0035], ["Si", 0.3339, 0.6631, 0.0006], ["Si", 0.332, 0.1687, 0.0003], ["Si", 0.4987, 0.4986, 0.9997], ["Si", 0.6641, 0.8306, 0.0004], ["Si", 0.4971, 0.9976, 0.0008], ["Si", 0.6664, 0.3318, 0.9965], ["Si", 0.8318, 0.6674, 0.998], ["Si", 0.8313, 0.1673, 0.0003], ["C", 0.1633, 0.6629, 0.013], ["C", 0.3308, 0.9996, 0.0133], ["C", 0.1658, 0.1657, 0.014], ["C", 0.3349, 0.4995, 0.0151], ["C", 0.4997, 0.8333, 0.0138], ["C", 0.5013, 0.3321, 0.0127], ["C", 0.6661, 0.666, 0.0134], ["C", 0.8336, 0.0002, 0.0126], ["C", 0.6646, 0.1657, 0.013], ["C", 0.8326, 0.4987, 0.0112], ["C", 0.9996, 0.8337, 0.0126], ["C", 0.9967, 0.3342, 0.0132], ["Si", 0.165, 0.6652, 0.0538], ["Si", 0.3327, 0.9999, 0.0542], ["Si", 0.1666, 0.1659, 0.0545], ["Si", 0.3342, 0.5004, 0.0549], ["Si", 0.5001, 0.8334, 0.0544], ["Si", 0.501, 0.3333, 0.0536], ["Si", 0.6668, 0.6664, 0.0539], ["Si", 0.8336, 0.0, 0.0539], ["Si", 0.6663, 0.1669, 0.0539], ["Si", 0.8334, 0.4997, 0.0529], ["Si", 0.9997, 0.8333, 0.0536], ["Si", 0.9988, 0.3343, 0.0542], ["C", 0.1667, 0.5, 0.0676], ["C", 0.3333, 0.8333, 0.0676], ["C", 0.1667, 1.0, 0.0676], ["C", 0.3333, 0.3333, 0.0676], ["C", 0.5, 0.6667, 0.0676], ["C", 0.5, 0.1667, 0.0676], ["C", 0.6667, 0.5, 0.0676], ["C", 0.8333, 0.8333, 0.0676], ["C", 0.6667, 1.0, 0.0676], ["C", 0.8333, 0.3333, 0.0676], ["C", 0.0, 0.6667, 0.0676], ["C", 0.0, 0.1667, 0.0676], ["Si", 0.1667, 0.5, 0.1084], ["Si", 0.3333, 0.8333, 0.1084], ["Si", 0.1667, 1.0, 0.1084], ["Si", 0.3333, 0.3333, 0.1084], ["Si", 0.5, 0.6667, 0.1084], ["Si", 0.5, 0.1667, 0.1084], ["Si", 0.6667, 0.5, 0.1084], ["Si", 0.8333, 0.8333, 0.1084], ["Si", 0.6667, 1.0, 0.1084], ["Si", 0.8333, 0.3333, 0.1084], ["Si", 0.0, 0.6667, 0.1084], ["Si", 0.0, 0.1667, 0.1084], ["C", 0.1667, 0.6667, 0.122], ["C", 0.3333, 0.0, 0.122], ["C", 0.1667, 0.1667, 0.122], ["C", 0.3333, 0.5, 0.122], ["C", 0.5, 0.8333, 0.122], ["C", 0.5, 0.3333, 0.122], ["C", 0.6667, 0.6667, 0.122], ["C", 0.8333, 0.0, 0.122], ["C", 0.6667, 0.1667, 0.122], ["C", 0.8333, 0.5, 0.122], ["C", 0.0, 0.8333, 0.122], ["C", 0.0, 0.3333, 0.122], ["Si", 0.1667, 0.6667, 0.1626], ["Si", 0.3333, 0.0, 0.1626], ["Si", 0.1667, 0.1667, 0.1626], ["Si", 0.3333, 0.5, 0.1626], ["Si", 0.5, 0.8333, 0.1626], ["Si", 0.5, 0.3333, 0.1626], ["Si", 0.6667, 0.6667, 0.1626], ["Si", 0.8333, 0.0, 0.1626], ["Si", 0.6667, 0.1667, 0.1626], ["Si", 0.8333, 0.5, 0.1626], ["Si", 0.0, 0.8333, 0.1626], ["Si", 0.0, 0.3333, 0.1626], ["C", 1.0, 0.5, 0.1761], ["C", 0.1667, 0.8333, 0.1761], ["C", 0.0, 0.0, 0.1761], ["C", 0.1667, 0.3333, 0.1761], ["C", 0.3333, 0.6667, 0.1761], ["C", 0.3333, 0.1667, 0.1761], ["C", 0.5, 0.5, 0.1761], ["C", 0.6667, 0.8333, 0.1761], ["C", 0.5, 1.0, 0.1761], ["C", 0.6667, 0.3333, 0.1761], ["C", 0.8333, 0.6667, 0.1761], ["C", 0.8333, 0.1667, 0.1761], ["Si", 1.0, 0.5, 0.2168], ["Si", 0.1667, 0.8333, 0.2168], ["Si", 0.0, 0.0, 0.2168], ["Si", 0.1667, 0.3333, 0.2168], ["Si", 0.3333, 0.6667, 0.2168], ["Si", 0.3333, 0.1667, 0.2168], ["Si", 0.5, 0.5, 0.2168], ["Si", 0.6667, 0.8333, 0.2168], ["Si", 0.5, 1.0, 0.2168], ["Si", 0.6667, 0.3333, 0.2168], ["Si", 0.8333, 0.6667, 0.2168], ["Si", 0.8333, 0.1667, 0.2168], ["C", 0.1667, 0.6667, 0.2304], ["C", 0.3333, 0.0, 0.2304], ["C", 0.1667, 0.1667, 0.2304], ["C", 0.3333, 0.5, 0.2304], ["C", 0.5, 0.8333, 0.2304], ["C", 0.5, 0.3333, 0.2304], ["C", 0.6667, 0.6667, 0.2304], ["C", 0.8333, 0.0, 0.2304], ["C", 0.6667, 0.1667, 0.2304], ["C", 0.8333, 0.5, 0.2304], ["C", 0.0, 0.8333, 0.2304], ["C", 0.0, 0.3333, 0.2304], ["H", 0.1667, 0.6667, 0.2535], ["H", 0.3333, 0.0, 0.2535], ["H", 0.1667, 0.1667, 0.2535], ["H", 0.3333, 0.5, 0.2535], ["H", 0.5, 0.8333, 0.2535], ["H", 0.5, 0.3333, 0.2535], ["H", 0.6667, 0.6667, 0.2535], ["H", 0.8333, 0.0, 0.2535], ["H", 0.6667, 0.1667, 0.2535], ["H", 0.8333, 0.5, 0.2535], ["H", 0.0, 0.8333, 0.2535], ["H", 0.0, 0.3333, 0.2535], ["Ga", 0.3973, 0.3874, 0.6531], ["Ga", 0.4412, 0.3088, 0.8398], ["Ga", 0.2761, 0.0687, 0.7849], ["O", 0.7569, 0.377, 0.8165], ["Ga", 0.3558, 0.7474, 0.8846], ["O", 0.8178, 0.6414, 0.6261], ["O", 0.7331, 0.9156, 0.7051], ["O", 0.828, 0.173, 0.6222], ["O", 0.3534, 0.7622, 0.7579], ["Ga", 0.2417, 0.6899, 0.7057], ["N", 0.8451, 0.4742, 0.6858], ["Ga", 0.6739, 0.8255, 0.8937], ["Ga", 0.6697, 0.2094, 0.7535], ["O", 0.6093, 0.3396, 0.7683], ["O", 0.3467, 0.9501, 0.7985], ["O", 0.3703, 0.0546, 0.6766], ["O", 0.1008, 0.6063, 0.7347], ["N", 0.798, 0.244, 0.8981], ["Ga", 0.0701, 0.7757, 0.872], ["N", 0.2418, 0.7654, 0.8542], ["O", 0.6299, 0.1066, 0.7886], ["Ga", 0.8205, 0.3164, 0.9377], ["Ga", 0.4548, 0.3353, 0.7461], ["Ga", 0.2131, 0.5761, 0.8385], ["N", 0.6633, 0.3121, 0.9593], ["Ga", 0.5269, 0.0237, 0.7001], ["O", 0.6747, 0.3275, 0.6245], ["Ga", 0.1159, 0.1127, 0.8404], ["O", 0.1829, 0.3685, 0.9187], ["N", 0.2783, 0.2117, 0.8125], ["Ga", 0.6571, 0.6392, 0.9453], ["Ga", 0.5962, 0.1168, 0.8871], ["Ga", 0.2003, 0.5911, 0.7697], ["N", 0.3398, 0.6638, 0.9647], ["O", 0.7109, 0.8033, 0.8557], ["O", 0.5481, 0.8973, 0.8881], ["O", 0.1653, 0.8219, 0.9642], ["O", 0.0732, 0.2337, 0.8632], ["O", 0.5013, 0.5013, 0.965], ["O", 0.6486, 0.1144, 0.6687], ["N", 0.514, 0.1375, 0.848], ["O", 0.3295, 0.1328, 0.7485], ["O", 0.6135, 0.4935, 0.7227], ["N", 0.0147, 0.7785, 0.9095], ["O", 0.3278, 0.1748, 0.9641], ["Ga", 0.6852, 0.6802, 0.6461], ["Ga", 0.9755, 0.7608, 0.6977], ["N", 0.1833, 0.3488, 0.6264], ["O", 0.1854, 0.9906, 0.8583], ["Al", 0.2486, 0.3549, 0.7881], ["N", 0.275, 0.5309, 0.8044], ["O", 0.244, 0.6947, 0.9165], ["Al", 0.9184, 0.2615, 0.866], ["O", 0.5315, 0.3314, 0.6674], ["Ga", 0.8437, 0.474, 0.6457], ["Ga", 0.0778, 0.1497, 0.6392], ["Ga", 0.2571, 0.3784, 0.8831], ["O", 0.3385, 0.316, 0.714], ["Al", 0.4809, 0.9116, 0.7792], ["Ga", 0.6281, 0.6853, 0.7026], ["O", 0.3717, 0.1909, 0.6243], ["Ga", 0.9704, 0.4518, 0.7105], ["O", 0.1738, 0.86, 0.6258], ["Al", 0.6667, 0.4563, 0.7979], ["O", 0.1701, 0.3432, 0.9687], ["O", 0.7803, 0.1295, 0.8406], ["O", 0.014, 0.4387, 0.8469], ["O", 0.8461, 0.9496, 0.913], ["Ga", 0.9304, 0.0214, 0.6985], ["Ga", 0.2794, 0.8645, 0.6568], ["Ga", 0.9874, 0.666, 0.9421], ["Ga", 0.0036, 0.7299, 0.771], ["N", 0.3148, 0.6711, 0.6289], ["N", 0.4089, 0.8287, 0.6841], ["Al", 0.6896, 0.9087, 0.7426], ["N", 0.6632, 0.8466, 0.6313], ["O", 0.8274, 0.1645, 0.9637], ["Ga", 0.4867, 0.1644, 0.9456], ["Ga", 0.1917, 0.5119, 0.9435], ["N", 0.5862, 0.8297, 0.7988], ["Al", 0.9856, 0.2331, 0.7519], ["O", 0.4308, 0.4509, 0.7736], ["O", 0.0724, 0.9715, 0.6974], ["O", 0.61, 0.6492, 0.9088], ["N", 0.1522, 0.4882, 0.6883], ["N", 0.9141, 0.6704, 0.8468], ["Ga", 0.2638, 0.1262, 0.6973], ["Ga", 0.827, 0.0024, 0.95], ["Ga", 0.7328, 0.9362, 0.8267], ["O", 0.5816, 0.2085, 0.7182], ["Ga", 0.1532, 0.4934, 0.6455], ["Ga", 0.1773, 0.21, 0.9447], ["O", 0.7996, 0.729, 0.6805], ["Ga", 0.9364, 0.5347, 0.8266], ["N", 0.8338, 0.6758, 0.9612], ["N", 0.926, 0.7304, 0.7357], ["N", 0.3757, 0.3045, 0.8761], ["O", 0.5821, 0.9934, 0.741], ["O", 0.0289, 0.1953, 0.7177], ["O", 0.069, 0.207, 0.783], ["Ga", 0.3416, 0.9577, 0.8388], ["Al", 0.7448, 0.0454, 0.6489], ["Ga", 0.7407, 0.6365, 0.7482], ["O", 0.9312, 0.9907, 0.8214], ["O", 0.322, 0.566, 0.8692], ["O", 0.4906, 0.0176, 0.6249], ["O", 0.4797, 0.9923, 0.9648], ["N", 0.4316, 0.0699, 0.9105], ["O", 0.6234, 0.7197, 0.7425], ["Al", 0.5138, 0.1757, 0.6465], ["O", 0.172, 0.4114, 0.751], ["Al", 0.6668, 0.1863, 0.8229], ["O", 0.8561, 0.0217, 0.7593], ["Ga", 0.3117, 0.122, 0.8911], ["Ga", 0.6557, 0.3814, 0.6977], ["Al", 0.9757, 0.0156, 0.7849], ["Ga", 0.3311, 0.8187, 0.9478], ["Ga", 0.7331, 0.6451, 0.8479], ["O", 0.7952, 0.6304, 0.7858], ["O", 0.9144, 0.0814, 0.663], ["O", 0.154, 0.0944, 0.9128], ["N", 0.9974, 0.4923, 0.9563], ["Ga", 0.487, 0.62, 0.8023], ["O", 0.0773, 0.9272, 0.7818], ["N", 0.0093, 0.0214, 0.9609], ["O", 0.5194, 0.5093, 0.6229], ["Ga", 0.2021, 0.3709, 0.7103], ["N", 0.5723, 0.5088, 0.8253], ["O", 0.1278, 0.7485, 0.6827], ["O", 0.6715, 0.8326, 0.9644], ["Al", 0.0026, 0.9284, 0.9241], ["O", 0.8692, 0.3045, 0.7427], ["O", 0.2246, 0.2245, 0.6679], ["N", 0.0015, 0.5002, 0.6262], ["N", 0.5055, 0.5973, 0.6715], ["Ga", 0.4688, 0.7394, 0.6544], ["O", 0.0557, 0.6164, 0.7928]]}, "structure_after_r2scan": {"lattice_angstrom": [[9.228, 5.328, 0.0], [-9.228, 5.328, 0.0], [0.0, 0.0, 46.444]], "sites_fractional": [["Si", 0.0014, 0.502, 0.5907], ["Si", 0.1705, 0.8388, 0.5915], ["Si", 0.9998, 0.0002, 0.5832], ["Si", 0.1703, 0.3421, 0.5899], ["Si", 0.3308, 0.6717, 0.5925], ["Si", 0.3427, 0.1714, 0.5909], ["Si", 0.5027, 0.5011, 0.588], ["Si", 0.6622, 0.8341, 0.593], ["Si", 0.4975, 0.003, 0.5902], ["Si", 0.6691, 0.3327, 0.5894], ["Si", 0.8303, 0.6611, 0.5906], ["Si", 0.8352, 0.1715, 0.5895], ["C", 0.1669, 0.6705, 0.577], ["C", 0.3331, 0.003, 0.576], ["C", 0.1698, 0.1694, 0.5782], ["C", 0.3364, 0.506, 0.5766], ["C", 0.4997, 0.8358, 0.578], ["C", 0.5033, 0.3352, 0.5754], ["C", 0.6694, 0.672, 0.5771], ["C", 0.8315, 0.9994, 0.5773], ["C", 0.6667, 0.1663, 0.576], ["C", 0.8341, 0.5002, 0.5764], ["C", 0.9986, 0.8316, 0.5777], ["C", 0.0018, 0.3355, 0.5759], ["Si", 0.1675, 0.6675, 0.5365], ["Si", 0.3338, 0.0004, 0.536], ["Si", 0.1678, 0.1674, 0.5355], ["Si", 0.3335, 0.502, 0.5361], ["Si", 0.4994, 0.833, 0.5368], ["Si", 0.501, 0.333, 0.5355], ["Si", 0.667, 0.6679, 0.5362], ["Si", 0.8319, 0.9991, 0.5355], ["Si", 0.6664, 0.1668, 0.5358], ["Si", 0.8331, 0.4996, 0.5359], ["Si", 0.9996, 0.832, 0.5355], ["Si", 0.0003, 0.3344, 0.5359], ["C", 0.1667, 0.5, 0.5224], ["C", 0.3333, 0.8333, 0.5224], ["C", 0.1667, 1.0, 0.5224], ["C", 0.3333, 0.3333, 0.5224], ["C", 0.5, 0.6667, 0.5224], ["C", 0.5, 0.1667, 0.5224], ["C", 0.6667, 0.5, 0.5224], ["C", 0.8333, 0.8333, 0.5224], ["C", 0.6667, 1.0, 0.5224], ["C", 0.8333, 0.3333, 0.5224], ["C", 0.0, 0.6667, 0.5224], ["C", 0.0, 0.1667, 0.5224], ["Si", 0.1667, 0.5, 0.4816], ["Si", 0.3333, 0.8333, 0.4816], ["Si", 0.1667, 1.0, 0.4816], ["Si", 0.3333, 0.3333, 0.4816], ["Si", 0.5, 0.6667, 0.4816], ["Si", 0.5, 0.1667, 0.4816], ["Si", 0.6667, 0.5, 0.4816], ["Si", 0.8333, 0.8333, 0.4816], ["Si", 0.6667, 1.0, 0.4816], ["Si", 0.8333, 0.3333, 0.4816], ["Si", 0.0, 0.6667, 0.4816], ["Si", 0.0, 0.1667, 0.4816], ["C", 0.1667, 0.6667, 0.468], ["C", 0.3333, 0.0, 0.468], ["C", 0.1667, 0.1667, 0.468], ["C", 0.3333, 0.5, 0.468], ["C", 0.5, 0.8333, 0.468], ["C", 0.5, 0.3333, 0.468], ["C", 0.6667, 0.6667, 0.468], ["C", 0.8333, 0.0, 0.468], ["C", 0.6667, 0.1667, 0.468], ["C", 0.8333, 0.5, 0.468], ["C", 0.0, 0.8333, 0.468], ["C", 0.0, 0.3333, 0.468], ["Si", 0.1667, 0.6667, 0.4274], ["Si", 0.3333, 0.0, 0.4274], ["Si", 0.1667, 0.1667, 0.4274], ["Si", 0.3333, 0.5, 0.4274], ["Si", 0.5, 0.8333, 0.4274], ["Si", 0.5, 0.3333, 0.4274], ["Si", 0.6667, 0.6667, 0.4274], ["Si", 0.8333, 0.0, 0.4274], ["Si", 0.6667, 0.1667, 0.4274], ["Si", 0.8333, 0.5, 0.4274], ["Si", 0.0, 0.8333, 0.4274], ["Si", 0.0, 0.3333, 0.4274], ["C", 1.0, 0.5, 0.414], ["C", 0.1667, 0.8333, 0.414], ["C", 0.0, 0.0, 0.414], ["C", 0.1667, 0.3333, 0.414], ["C", 0.3333, 0.6667, 0.414], ["C", 0.3333, 0.1667, 0.414], ["C", 0.5, 0.5, 0.414], ["C", 0.6667, 0.8333, 0.414], ["C", 0.5, 1.0, 0.414], ["C", 0.6667, 0.3333, 0.414], ["C", 0.8333, 0.6667, 0.414], ["C", 0.8333, 0.1667, 0.414], ["Si", 1.0, 0.5, 0.3732], ["Si", 0.1667, 0.8333, 0.3732], ["Si", 0.0, 0.0, 0.3732], ["Si", 0.1667, 0.3333, 0.3732], ["Si", 0.3333, 0.6667, 0.3732], ["Si", 0.3333, 0.1667, 0.3732], ["Si", 0.5, 0.5, 0.3732], ["Si", 0.6667, 0.8333, 0.3732], ["Si", 0.5, 1.0, 0.3732], ["Si", 0.6667, 0.3333, 0.3732], ["Si", 0.8333, 0.6667, 0.3732], ["Si", 0.8333, 0.1667, 0.3732], ["C", 0.1667, 0.6667, 0.3596], ["C", 0.3333, 0.0, 0.3596], ["C", 0.1667, 0.1667, 0.3596], ["C", 0.3333, 0.5, 0.3596], ["C", 0.5, 0.8333, 0.3596], ["C", 0.5, 0.3333, 0.3596], ["C", 0.6667, 0.6667, 0.3596], ["C", 0.8333, 0.0, 0.3596], ["C", 0.6667, 0.1667, 0.3596], ["C", 0.8333, 0.5, 0.3596], ["C", 0.0, 0.8333, 0.3596], ["C", 0.0, 0.3333, 0.3596], ["H", 0.1667, 0.6667, 0.3366], ["H", 0.3333, 0.0, 0.3366], ["H", 0.1667, 0.1667, 0.3366], ["H", 0.3333, 0.5, 0.3366], ["H", 0.5, 0.8333, 0.3366], ["H", 0.5, 0.3333, 0.3366], ["H", 0.6667, 0.6667, 0.3366], ["H", 0.8333, 0.0, 0.3366], ["H", 0.6667, 0.1667, 0.3366], ["H", 0.8333, 0.5, 0.3366], ["H", 0.0, 0.8333, 0.3366], ["H", 0.0, 0.3333, 0.3366], ["Si", 0.9977, 0.4956, 0.9971], ["Si", 0.1651, 0.8289, 0.0], ["Si", 0.0016, 0.9995, 0.9991], ["Si", 0.1671, 0.3337, 0.0034], ["Si", 0.3338, 0.663, 0.0002], ["Si", 0.3315, 0.1668, 0.0006], ["Si", 0.4975, 0.4967, 0.0002], ["Si", 0.663, 0.8284, 0.0008], ["Si", 0.497, 0.9956, 0.0014], ["Si", 0.6652, 0.3295, 0.9967], ["Si", 0.832, 0.6664, 0.9984], ["Si", 0.8306, 0.1644, 0.0009], ["C", 0.1634, 0.6617, 0.0131], ["C", 0.3306, 0.9982, 0.0135], ["C", 0.1655, 0.1645, 0.0142], ["C", 0.3339, 0.4987, 0.0151], ["C", 0.4993, 0.8315, 0.0141], ["C", 0.5005, 0.3306, 0.0129], ["C", 0.6656, 0.6642, 0.0136], ["C", 0.8325, 0.9978, 0.0131], ["C", 0.6647, 0.1645, 0.0133], ["C", 0.8321, 0.4973, 0.0112], ["C", 0.9999, 0.8322, 0.0128], ["C", 0.9966, 0.3318, 0.0134], ["Si", 0.165, 0.6649, 0.0537], ["Si", 0.3325, 0.9996, 0.0542], ["Si", 0.1666, 0.1657, 0.0545], ["Si", 0.3341, 0.5004, 0.0547], ["Si", 0.4999, 0.8328, 0.0544], ["Si", 0.5007, 0.3329, 0.0537], ["Si", 0.6666, 0.6661, 0.054], ["Si", 0.8332, 0.9995, 0.054], ["Si", 0.6662, 0.1666, 0.054], ["Si", 0.8332, 0.4993, 0.0529], ["Si", 0.9999, 0.833, 0.0537], ["Si", 0.9989, 0.3339, 0.0542], ["C", 0.1667, 0.5, 0.0676], ["C", 0.3333, 0.8333, 0.0676], ["C", 0.1667, 1.0, 0.0676], ["C", 0.3333, 0.3333, 0.0676], ["C", 0.5, 0.6667, 0.0676], ["C", 0.5, 0.1667, 0.0676], ["C", 0.6667, 0.5, 0.0676], ["C", 0.8333, 0.8333, 0.0676], ["C", 0.6667, 1.0, 0.0676], ["C", 0.8333, 0.3333, 0.0676], ["C", 0.0, 0.6667, 0.0676], ["C", 0.0, 0.1667, 0.0676], ["Si", 0.1667, 0.5, 0.1084], ["Si", 0.3333, 0.8333, 0.1084], ["Si", 0.1667, 1.0, 0.1084], ["Si", 0.3333, 0.3333, 0.1084], ["Si", 0.5, 0.6667, 0.1084], ["Si", 0.5, 0.1667, 0.1084], ["Si", 0.6667, 0.5, 0.1084], ["Si", 0.8333, 0.8333, 0.1084], ["Si", 0.6667, 1.0, 0.1084], ["Si", 0.8333, 0.3333, 0.1084], ["Si", 0.0, 0.6667, 0.1084], ["Si", 0.0, 0.1667, 0.1084], ["C", 0.1667, 0.6667, 0.122], ["C", 0.3333, 0.0, 0.122], ["C", 0.1667, 0.1667, 0.122], ["C", 0.3333, 0.5, 0.122], ["C", 0.5, 0.8333, 0.122], ["C", 0.5, 0.3333, 0.122], ["C", 0.6667, 0.6667, 0.122], ["C", 0.8333, 0.0, 0.122], ["C", 0.6667, 0.1667, 0.122], ["C", 0.8333, 0.5, 0.122], ["C", 0.0, 0.8333, 0.122], ["C", 0.0, 0.3333, 0.122], ["Si", 0.1667, 0.6667, 0.1626], ["Si", 0.3333, 0.0, 0.1626], ["Si", 0.1667, 0.1667, 0.1626], ["Si", 0.3333, 0.5, 0.1626], ["Si", 0.5, 0.8333, 0.1626], ["Si", 0.5, 0.3333, 0.1626], ["Si", 0.6667, 0.6667, 0.1626], ["Si", 0.8333, 0.0, 0.1626], ["Si", 0.6667, 0.1667, 0.1626], ["Si", 0.8333, 0.5, 0.1626], ["Si", 0.0, 0.8333, 0.1626], ["Si", 0.0, 0.3333, 0.1626], ["C", 1.0, 0.5, 0.1761], ["C", 0.1667, 0.8333, 0.1761], ["C", 0.0, 0.0, 0.1761], ["C", 0.1667, 0.3333, 0.1761], ["C", 0.3333, 0.6667, 0.1761], ["C", 0.3333, 0.1667, 0.1761], ["C", 0.5, 0.5, 0.1761], ["C", 0.6667, 0.8333, 0.1761], ["C", 0.5, 1.0, 0.1761], ["C", 0.6667, 0.3333, 0.1761], ["C", 0.8333, 0.6667, 0.1761], ["C", 0.8333, 0.1667, 0.1761], ["Si", 1.0, 0.5, 0.2168], ["Si", 0.1667, 0.8333, 0.2168], ["Si", 0.0, 0.0, 0.2168], ["Si", 0.1667, 0.3333, 0.2168], ["Si", 0.3333, 0.6667, 0.2168], ["Si", 0.3333, 0.1667, 0.2168], ["Si", 0.5, 0.5, 0.2168], ["Si", 0.6667, 0.8333, 0.2168], ["Si", 0.5, 1.0, 0.2168], ["Si", 0.6667, 0.3333, 0.2168], ["Si", 0.8333, 0.6667, 0.2168], ["Si", 0.8333, 0.1667, 0.2168], ["C", 0.1667, 0.6667, 0.2304], ["C", 0.3333, 0.0, 0.2304], ["C", 0.1667, 0.1667, 0.2304], ["C", 0.3333, 0.5, 0.2304], ["C", 0.5, 0.8333, 0.2304], ["C", 0.5, 0.3333, 0.2304], ["C", 0.6667, 0.6667, 0.2304], ["C", 0.8333, 0.0, 0.2304], ["C", 0.6667, 0.1667, 0.2304], ["C", 0.8333, 0.5, 0.2304], ["C", 0.0, 0.8333, 0.2304], ["C", 0.0, 0.3333, 0.2304], ["H", 0.1667, 0.6667, 0.2535], ["H", 0.3333, 0.0, 0.2535], ["H", 0.1667, 0.1667, 0.2535], ["H", 0.3333, 0.5, 0.2535], ["H", 0.5, 0.8333, 0.2535], ["H", 0.5, 0.3333, 0.2535], ["H", 0.6667, 0.6667, 0.2535], ["H", 0.8333, 0.0, 0.2535], ["H", 0.6667, 0.1667, 0.2535], ["H", 0.8333, 0.5, 0.2535], ["H", 0.0, 0.8333, 0.2535], ["H", 0.0, 0.3333, 0.2535], ["Ga", 0.4096, 0.3802, 0.6524], ["Ga", 0.4438, 0.2801, 0.8432], ["Ga", 0.2733, 0.0405, 0.7874], ["O", 0.7488, 0.3554, 0.8181], ["Ga", 0.3536, 0.7227, 0.8849], ["O", 0.8188, 0.6397, 0.6264], ["O", 0.7406, 0.9343, 0.7002], ["O", 0.8359, 0.1627, 0.6239], ["O", 0.3565, 0.7395, 0.7602], ["Ga", 0.2409, 0.6774, 0.7054], ["N", 0.8523, 0.4762, 0.6873], ["Ga", 0.6748, 0.8118, 0.8941], ["Ga", 0.6701, 0.1864, 0.7546], ["O", 0.6183, 0.3225, 0.7685], ["O", 0.347, 0.925, 0.8009], ["O", 0.3704, 0.0442, 0.6754], ["O", 0.1025, 0.5994, 0.7352], ["N", 0.7927, 0.2237, 0.8998], ["Ga", 0.0664, 0.7533, 0.8732], ["N", 0.2369, 0.7407, 0.8553], ["O", 0.6301, 0.0839, 0.7901], ["Ga", 0.818, 0.3079, 0.9387], ["Ga", 0.4532, 0.3024, 0.7483], ["Ga", 0.2074, 0.5522, 0.8392], ["N", 0.661, 0.3091, 0.9593], ["Ga", 0.5298, 0.0123, 0.7001], ["O", 0.6751, 0.3226, 0.625], ["Ga", 0.1106, 0.0881, 0.8417], ["O", 0.1793, 0.3587, 0.9186], ["N", 0.2773, 0.1848, 0.8155], ["Ga", 0.6556, 0.6333, 0.9461], ["Ga", 0.5904, 0.0932, 0.889], ["Ga", 0.2028, 0.5665, 0.7701], ["N", 0.3393, 0.6653, 0.9642], ["O", 0.7254, 0.7905, 0.8572], ["O", 0.5452, 0.8786, 0.8879], ["O", 0.1648, 0.8189, 0.9641], ["O", 0.0708, 0.2116, 0.8643], ["O", 0.4996, 0.4976, 0.9655], ["O", 0.6513, 0.1066, 0.6683], ["N", 0.5105, 0.117, 0.8498], ["O", 0.3426, 0.1028, 0.7521], ["O", 0.611, 0.4768, 0.7241], ["N", 0.0098, 0.765, 0.9101], ["O", 0.3267, 0.1704, 0.9644], ["Ga", 0.6852, 0.6755, 0.6465], ["Ga", 0.9648, 0.7242, 0.6975], ["N", 0.1889, 0.3595, 0.6264], ["O", 0.1805, 0.9671, 0.8598], ["Al", 0.2561, 0.3246, 0.7919], ["N", 0.2694, 0.4992, 0.8056], ["O", 0.238, 0.6802, 0.9161], ["Al", 0.9155, 0.2403, 0.8678], ["O", 0.5372, 0.3227, 0.6688], ["Ga", 0.8415, 0.4708, 0.6464], ["Ga", 0.0809, 0.1981, 0.6468], ["Ga", 0.2576, 0.358, 0.8839], ["O", 0.3321, 0.2831, 0.7173], ["Al", 0.4821, 0.8871, 0.7815], ["Ga", 0.608, 0.632, 0.7033], ["O", 0.3732, 0.1935, 0.6255], ["Ga", 0.974, 0.4372, 0.712], ["O", 0.1687, 0.8586, 0.6258], ["Al", 0.66, 0.4368, 0.7985], ["O", 0.1704, 0.3395, 0.9687], ["O", 0.7773, 0.1086, 0.8425], ["O", 0.0095, 0.4161, 0.8482], ["O", 0.8431, 0.938, 0.9137], ["Ga", 0.9334, 0.996, 0.697], ["Ga", 0.2794, 0.8515, 0.6555], ["Ga", 0.9847, 0.6557, 0.9429], ["Ga", 0.0057, 0.7048, 0.77], ["N", 0.3159, 0.6792, 0.6298], ["N", 0.4098, 0.8187, 0.685], ["Al", 0.6979, 0.9056, 0.737], ["N", 0.6593, 0.8367, 0.6318], ["O", 0.8261, 0.1593, 0.9643], ["Ga", 0.4847, 0.1558, 0.9466], ["Ga", 0.1922, 0.5074, 0.9437], ["N", 0.5751, 0.8036, 0.804], ["Al", 0.9941, 0.2156, 0.7495], ["O", 0.4319, 0.4205, 0.7755], ["O", 0.0758, 0.9502, 0.6967], ["O", 0.6054, 0.6358, 0.9094], ["N", 0.1525, 0.4749, 0.6882], ["N", 0.9112, 0.6445, 0.8483], ["Ga", 0.2621, 0.1086, 0.696], ["Ga", 0.8248, 0.9975, 0.9501], ["Ga", 0.7346, 0.9179, 0.8281], ["O", 0.5858, 0.1946, 0.7186], ["Ga", 0.1557, 0.5051, 0.6462], ["Ga", 0.1719, 0.2007, 0.9451], ["O", 0.7899, 0.7143, 0.682], ["Ga", 0.932, 0.511, 0.827], ["N", 0.8356, 0.6769, 0.9614], ["N", 0.9235, 0.7169, 0.736], ["N", 0.3763, 0.2814, 0.8793], ["O", 0.5824, 0.9778, 0.7414], ["O", 0.0284, 0.1791, 0.7139], ["O", 0.0861, 0.1844, 0.7789], ["Ga", 0.3384, 0.9338, 0.8407], ["Al", 0.7462, 0.029, 0.6504], ["Ga", 0.7403, 0.6293, 0.7497], ["O", 0.9326, 0.9817, 0.8201], ["O", 0.3239, 0.5448, 0.8689], ["O", 0.4867, 0.0117, 0.625], ["O", 0.4811, 0.9892, 0.9658], ["N", 0.4225, 0.041, 0.9131], ["O", 0.63, 0.7171, 0.7393], ["Al", 0.5173, 0.1673, 0.6472], ["O", 0.167, 0.3975, 0.7478], ["Al", 0.664, 0.1648, 0.8244], ["O", 0.8583, 0.0035, 0.7574], ["Ga", 0.3017, 0.0939, 0.8931], ["Ga", 0.661, 0.368, 0.6993], ["Al", 0.9769, 0.9942, 0.7834], ["Ga", 0.3308, 0.8201, 0.9459], ["Ga", 0.7322, 0.6234, 0.8495], ["O", 0.7889, 0.612, 0.7867], ["O", 0.9223, 0.0434, 0.6584], ["O", 0.149, 0.0783, 0.9142], ["N", 0.9961, 0.4856, 0.9569], ["Ga", 0.4825, 0.5973, 0.8073], ["O", 0.0748, 0.9003, 0.7828], ["N", 0.0057, 0.0171, 0.9616], ["O", 0.5235, 0.5064, 0.6227], ["Ga", 0.2083, 0.3548, 0.7092], ["N", 0.5682, 0.4849, 0.8278], ["O", 0.128, 0.7324, 0.6815], ["O", 0.671, 0.8286, 0.9648], ["Al", 0.9967, 0.9134, 0.9259], ["O", 0.8709, 0.284, 0.7423], ["O", 0.233, 0.234, 0.6701], ["N", 0.9985, 0.4968, 0.6268], ["N", 0.4955, 0.579, 0.6711], ["Ga", 0.469, 0.7312, 0.6555], ["O", 0.05, 0.5873, 0.7927]]}, "definitions": "The barrier for holes is the channel's valence edge less the insulator's, and that for electrons is the insulator's conduction edge less the channel's. By our own rule, the glass's valence edge passes over one filled level for every 20 anions, which in oxides usually puts it 0.2 to 0.7 eV under the highest, and with nitrogen can put it further. Its conduction edge passes over up to as many empty levels that are spread over fewer than ten atoms.", "run_times": ["r²SCAN and HSE06 on the channel's crystal (8 atoms): 8 s on 16 vCPUs (Intel Xeon).", "melt, quench and vibrations of the glass with PET-MAD, 6 runs (129 atoms): 1,604 to 1,886 s each on 4 vCPUs (Intel Xeon).", "r²SCAN relaxation of the glass in the DFT code, 6 runs (129 atoms): 150 to 509 s each on 16 vCPUs (Intel Xeon).", "levels of the glass in the DFT code, once with HSE06 and twice with dielectric-dependent PBE0, 6 runs (129 atoms): 658 to 970 s each on 16 vCPUs (Intel Xeon).", "melt and quench of the insulator on the channel with PET-MAD, 10 runs (305 atoms): 667 to 1,533 s each on 16 vCPUs (AMD EPYC, Intel Xeon).", "r²SCAN relaxation of the stack in the DFT code, 10 runs (401 atoms): 176 to 958 s each on 16 vCPUs (Intel Xeon)."]}